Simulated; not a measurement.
{"formula": "Zr2PdBe2", "space_group": "P4/mbm", "property": "plasma frequency and Fermi velocity", "method": {"name": "r²SCAN", "program": "The DFT code and BoltzTraP2 26.3.1", "known_error": "In our tests on 28 metals, its plasma frequencies missed the measured ones by 13% in the median and were mostly too high, most of all in the magnets Fe and FeSn, at 1.7 and 2.6 times the measured."}, "notes": ["BoltzTraP2 interpolated the bands from 147 irreducible k-points. The sums over the Fermi surface are at 300 K, without spin–orbit coupling. The plasma frequency is Drude's, unscreened. All electrons are taken to have one mean free path λ, which isn't calculated. Correlations that make electrons heavier are left out."], "values": {"plasma_frequency_eV": 3.31, "rms_fermi_velocity_1e5_m_per_s": 3.23, "resistivity_times_mean_free_path_1e-16_ohm_m2": 15.7, "lowest_plasma_frequency_eV": 2.22, "highest_plasma_frequency_eV": 4.81, "resistivity_times_mean_free_path_along_best_axis_1e-16_ohm_m2": 7.54, "resistivity_times_mean_free_path_along_worst_axis_1e-16_ohm_m2": 34.2}, "structure": {"cell": {"a": 6.423, "c": 3.718}, "sites": [["Zr", "4g", 0.1727, 0.6727, 0], ["Pd", "2b", 0, 0, 0.5], ["Be", "4h", 0.3774, 0.8774, 0.5]], "relaxed_in": "r²SCAN", "starting_structure": "a calculated one from the Open Quantum Materials Database"}, "ground_state": {"method": "r²SCAN", "program": "dft", "energy_above_hull_meV_per_atom": 0, "magnetic_order": "none"}, "notes_on_the_results": {"notes": ["The plasma frequency is 2.22 eV in the ab plane and 4.81 along c, with a root mean square of 3.31. On their own k-mesh, these sums have 0.62 states per eV and atom at the Fermi level.", "The resistivity times λ is 34.2 × 10⁻¹⁶ Ω m² in the ab plane and 7.54 along c, with a harmonic mean of 15.7."]}, "run_times": {"this_property": ["r²SCAN single point with band energies (10 atoms, 300 k-points, bands at 60 k-points): 21 s on 4 vCPUs (Intel Xeon).", "r²SCAN single point with band energies, 2 runs (10 atoms, 300 k-points): 8 s (bands at 147 k-points) and 10 s (bands at 320 k-points) on 16 vCPUs (Intel Xeon).", "BoltzTraP2, band interpolation and Boltzmann transport, 2 runs (10 atoms): 3 s (8 bands, 60 irreducible k-points) and 3 s (10 bands, 147 irreducible k-points) on 4 vCPUs (AMD EPYC).", "Together these used 6.6 vCPU-minutes."]}}